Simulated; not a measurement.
{"formula": "YPt6Sn", "space_group": "P4/mmm", "property": "optical response and colour of a metal", "method": {"name": "r²SCAN", "program": "dft", "known_error": "In our tests on 21 metals, its reflectance near 633 nm missed the measured one by 4 percentage points in the median, but by 19 to 28 in copper, TiN and AuAl₂, and in an earlier test by 38 in VN."}, "notes": ["The spectrum is that of independent particles, without local fields or spin–orbit coupling. The free electrons' damping isn't calculated, but taken as 0.1 eV. The transitions between bands are smeared by 0.1 eV, and their lifetimes, which would smooth peaks and dips, are left out.", "A reflectance is a flat surface's at normal incidence, and the colour is that of its mirror reflection in daylight. They and ε are means over polarisations. The film is free-standing and has that mean ε, and the sunlight is AM1.5G. The sphere is far smaller than the wavelength, and a value for a range is a mean over photon energy. The dip is the lowest clear local minimum from 390 to 750 nm, and its place is only rough.", "The lowest plasmon is taken as the first energy at which ε₁ rises through zero with an ε₂ under 2, or under 5 if that zero is sharp. The strongest peak of energy loss can lie far higher. Over 8 eV ε₁ often grazes zero, so the plasmon can be many eV wide, and another zero could have counted. Its energy hasn't been tested against measurement."], "structure": {"cell": {"a": 4.069, "c": 8.093}, "sites": [["Y", "1a", 0, 0, 0], ["Pt", "1c", 0.5, 0.5, 0], ["Pt", "1d", 0.5, 0.5, 0.5], ["Pt", "4i", 0, 0.5, 0.2561], ["Sn", "1b", 0, 0, 0.5]], "relaxed_in": "r²SCAN", "starting_structure": "a calculated one from the Alexandria database"}, "values": {"unscreened_plasma_energy_of_free_electrons_eV": 3.81, "least_unscreened_plasma_energy_over_polarisations_eV": 3.72, "polarisation_of_plasmon_and_onset": "none, as they are those of the mean ε", "lowest_plasmon_eV": 13.21, "interband_onset_eV": null, "reflectance_percent": {"450 nm": 63, "550 nm": 55, "633 nm": 57, "650 nm": 57}, "permittivity_at_633_nm": {"ε1": 6.3, "ε2": 29}, "dip_in_reflectance": {"wavelength_nm": 550, "reflectance_percent": 55}, "interband_ε2": {"0.5 eV": 22, "0.75 eV": 27, "1 eV": 24, "1.25 eV": 27, "1.5 eV": 36, "2 eV": 28, "3 eV": 15, "5 eV": 8.7}, "colour_CIELAB": {"L*": 80, "a*": 3, "b*": -5, "C*": 5}, "sunlight_absorbed_by_an_opaque_piece_percent": 43, "daylight_through_a_10_nm_film_percent": 16, "width_of_hyperbolic_range_eV": 0.0, "absorption_of_a_small_sphere_in_water_um2_per_um3": {"400 to 700 nm": 11, "700 to 1350 nm": 3.3}, "mean_interband_ε2_from_800_to_2500_nm": 27}, "ground_state": {"method": "r²SCAN", "program": "dft", "energy_above_hull_meV_per_atom": 1, "magnetic_order": "none"}, "notes_on_the_results": {"notes": ["The free electrons' plasma energy is 3.81 eV (3.7 across c and 4.0 along c). The mean ε₁ first rises through zero at 0.60 eV, but with an ε₂ of 30 that is too damped to count as a plasmon. The lowest zero that is sharp, or has little loss, is the plasmon at 13.21 eV.", "Up to 8 eV, the mean ε₂ of the transitions between bands has a local peak of 37 at 1.5 eV. It is already over 1 at 0.3 eV, the lowest energy that is looked at, so no onset is given. A clear window, in which it stays under 1 just above the plasmon, is looked for only where the plasmon lies under 5 eV.", "At 633 nm, by axis, ε is 9.8 + 30i across c and −0.79 + 27i along c. Depending on the polarisation, it reflects 56% across c and 59% along c, a contrast of 3 points.", "The absorption of a small sphere of it in water has no strong, clear peak between 0.5 and 5 eV, but rises to 54 μm² per μm³ by 5 eV. The sphere's plasmon needs ε₁ near −3.5 and a small ε₂.", "From 5.25 eV to 5.60 eV, ε₁ is negative for one polarisation and positive for another, and that is the widest of several such stretches. But to count as hyperbolic it has to be larger in size than ε₂ in both, and no such range is 0.05 eV wide. Within that stretch it comes nearest at 5.44 eV, where ε is −0.61 + 8.0i across c and 0.31 + 8.3i along c."]}, "run_times": {"this_property": ["r²SCAN single point with independent-particle optics (8 atoms, 432 k-points, 145 bands, k·p interpolation between the k-points): 2.1 min on 4 vCPUs (AMD EPYC)."]}}